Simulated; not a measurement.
{"formula": "Li4(O2)9", "space_group": "P2_1/c", "property": "lattice thermal conductivity", "of": {"temperature_K": 300}, "method": {"name": "the phonons' Boltzmann equation by relaxation times, with three-phonon and isotope scattering but none by spins, and wave-like tunnelling between branches, on forces from r²SCAN", "program": "The DFT code and phono3py 4.13, with our own scripts for the force constants", "known_error": "In our tests near 300 K, some in PBEsol, crystals that were too anharmonic for this method or had imaginary modes came out at 0.3 to 4 times the measured value."}, "notes": ["The forces are those of the ferromagnetic state that was calculated, at 0 K. Heat that the spins carry is left out, and so is their scattering of phonons. That scattering would lower the lattice's part, above all where the spins are disordered. In our test at 300 K, MnF₂, MnO and MnTe, and NiO and Fe₂O₃ with a U, came out at 0.7 to 1.4 times their measured conductivities, but Cr₂O₃ at 3.4 times.", "An element's sites are numbered in the order in which the structure lists them.", "Wavevectors q are in the reciprocal axes of the conventional cell.", "The remaining notes are on the crystal's structure and ground state.", "Where the moments lie on non-metals, the gap in r²SCAN can be far narrower than a hybrid functional's.", "r²SCAN can choose the wrong magnetic order, or give one to a crystal that really has none."], "caution": "Some of these results are doubtful; see the notes after them.", "structure": {"cell": {"a": 4.718, "b": 12.468, "c": 11.308, "beta": 110.67}, "sites": [["Li", "4e", 0.0414, 0.1179, 0.1938], ["Li", "4e", 0.2861, 0.5498, 0.0978], ["O", "4e", -0.0723, 0.2148, 0.4844], ["O", "4e", 0.1924, 0.767, 0.9542], ["O", "4e", 0.051, 0.4984, 0.4571], ["O", "4e", 0.1318, 0.0035, 0.4191], ["O", "4e", 0.2751, 0.4557, 0.8487], ["O", "4e", 0.335, 0.6207, 0.2688], ["O", "4e", 0.2349, 0.1839, 0.8022], ["O", "4e", 0.4156, 0.1309, 0.7739], ["O", "4e", 0.4091, 0.1483, 0.148]], "relaxed_in": "r²SCAN", "starting_structure": "a guess, made by putting other elements into another crystal's structure, and relaxing or resizing it with learned potentials"}, "values": {"conductivity_W_per_m_K": null}, "ground_state": {"method": "r²SCAN", "program": "dft", "energy_above_hull_meV_per_atom": 93, "magnetic_order": "ferromagnetic", "kind_of_order_is_decided_in_this_method": false}, "notes_on_the_results": {"notes": ["The conductivity isn't settled, since the fitted force constants give imaginary phonons, among them one of 4i cm⁻¹ at q = (1/6, 0, 1/4) (in the Brillouin zone of P2_1/c), with 92% of its kinetic energy on O (21% on O7 and 19% on O8), which may be the fit's error or a real instability.", "With the imaginary modes simply left out, phono3py gives 2.9 W/(m K) at 300 K, as a mean over directions, with principal values from 0.60 to 5.9. That is by relaxation times and tunnelling, and without four-phonon scattering. It may be far off, and counts as no value. In our test in DFT, five real crystals with modes of up to 110i cm⁻¹ came out at 0.3 to 1.9 times their measured conductivities.", "In its harmonic spectrum, by frozen waves, a mode at Γ or on the zone's boundary is too soft, beside the calculation's noise, to be sure of its frequency or that it's real.", "The remaining notes are on the crystal's structure and ground state.", "The crystal's relaxation moved far from the starting structure.", "The magnetic order is undecided, since the lowest states are too close to rank with confidence.", "The gap depends on the order: in r²SCAN and on the same k-points, another state, with opposed spins and no net moment, has a gap that is 0.20 eV wider."]}, "run_times": {"this_property": ["Drawing of randomly displaced supercells: 5 s on 4 vCPUs (AMD EPYC).", "r²SCAN single point, 74 runs (spin-polarised): from 48 s (132 atoms, 2×2×2 k-mesh) to 13 min (220 atoms, 18 k-points) on 16 vCPUs, summing to 4.3 h.", "phono3py, harmonic phonons, after a fit of force constants to given forces (44 atoms, 81 q-points): 15 min on 16 vCPUs (AMD EPYC).", "phono3py, phonon Boltzmann transport by relaxation times with three-phonon scattering, after a fit of force constants to given forces (44 atoms, 81 q-points): 16 min on 16 vCPUs (AMD EPYC).", "Together these used 77 vCPU-hours."]}}